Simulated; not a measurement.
{"formula": "Ba2Pt4Ge3As", "space_group": "P-4m2", "property": "relaxed structure and formation energy", "method": {"name": "r²SCAN", "program": "our DFT code", "known_error": "On alloys and other crystals with few anions or none in our tests, it missed measured formation enthalpies by 0.05 eV per atom and volumes by 1.5% on average. Its competing phases and elements may have used any of our builds. Put on one zero, their energies agreed within 0.13 meV per atom in nine of ten, but about one magnetic run in fifty ended in another state."}, "notes": ["A learned potential took the relaxation's first steps, and DFT finished it. No distortion of lower symmetry was looked for, except any that an order of spins or orbitals brings, so the crystal may be unstable against one.", "The values with spin–orbit coupling rest on a further run, with no atom moved. All the others leave it out. In our tests on six compounds, our DFT code and VASP differed by 0.01 eV per atom on average in the coupling's effect on the formation energy.", "The hull is built from a list of measured and predicted phases of these elements, in the same method. Most of those were relaxed by a learned potential and then loosely by DFT, which in a few left the potential's cell as it was.", "In our tests the cohesive energies of 22 transition metals missed by 0.4 eV per atom on average, and a compound carries its elements' errors in proportion.", "The states at the Fermi level are averaged over about 0.1 eV.", "A label such as Pt1 counts that element's sites, in the structure's order.", "Our list of phases has no other structure of this formula, so none was compared."], "values": {"formation_energy_eV_per_atom": -0.821, "energy_above_hull_meV_per_atom": 50, "cohesive_energy_eV_per_atom": 4.95, "band_gap_eV": 0.0, "states_at_fermi_level_per_eV_per_atom": 0.49, "unenhanced_sommerfeld_coefficient_mJ_per_K2_per_mol_of_atoms": 1.15, "density_g_per_cm3": 10.66, "volume_Å3_per_atom": 21.0, "magnetic_order": "none", "formation_energy_with_spin_orbit_eV_per_atom": -0.798, "band_gap_with_spin_orbit_eV": 0.0, "states_at_fermi_level_with_spin_orbit_per_eV_per_atom": 0.51, "dimensions_of_bonding": 3, "is_polar": false, "nearest_neighbours_Å": {"Pt–As": 2.57, "Pt–Ge": 2.57, "Ba–Ge": 3.36}, "neighbours": {"Ba": "6 Ge (2 at 3.36 and 4 at 3.52 Å), 2 As at 3.36 Å and 9 Pt (4 at 3.44, 4 at 3.48 and 1 at 3.63 Å) [1 more Ge at 3.76 Å]", "Pt1 and Pt2": "4 Ge at 2.57 Å, 4 Pt at 3.23 Å and 4 Ba at 3.44 Å", "Pt3": "3 Ge (2 at 2.57 and 1 at 2.68 Å), 2 As at 2.57 Å and 5 Ba (4 at 3.48 and 1 at 3.63 Å)", "Ge1": "4 Pt at 2.57 Å and 4 Ba at 3.36 Å", "Ge2": "5 Pt (4 at 2.57 and 1 at 2.68 Å) and 4 Ba at 3.52 Å [1 more Ba at 3.76 Å]", "As": "4 Pt at 2.57 Å and 4 Ba at 3.36 Å [distorted AsPt₄Ba₄ triangular dodecahedron]"}, "lowest_mixture_of_other_formulas": [{"formula": "BaPt2Ge2", "space_group": "C2/c", "share_of_atoms": 0.682, "formation_energy_eV_per_atom": -0.85, "structure_is_from": "OQMD"}, {"formula": "BaPtAs", "space_group": "P2_13", "share_of_atoms": 0.136, "formation_energy_eV_per_atom": -1.157, "structure_is_from": "the Materials Project"}, {"formula": "BaPt4As6", "space_group": "C2/c", "share_of_atoms": 0.1, "formation_energy_eV_per_atom": -0.776, "structure_is_from": "the Materials Project"}, {"formula": "BaPt5Ge3", "space_group": "Cmcm", "share_of_atoms": 0.082, "formation_energy_eV_per_atom": -0.684, "structure_is_from": "Alexandria"}], "energy_above_that_mixture_meV_per_atom": 50}, "structure": {"cell": {"a": 4.566, "c": 10.072}, "sites": [["Ba", "2g", 0, 0.5, 0.2559], ["Pt", "1a", 0, 0, 0], ["Pt", "1b", 0.5, 0.5, 0], ["Pt", "2g", 0, 0.5, 0.6165], ["Ge", "1c", 0.5, 0.5, 0.5], ["Ge", "2g", 0, 0.5, 0.8823], ["As", "1d", 0, 0, 0.5]], "relaxed_in": "r²SCAN", "before_relaxation": {"source": "a calculated one from the Alexandria database", "space_group": "P-4m2", "cell": {"a": 4.587, "c": 10.201}, "sites": [["Ba", "2g", 0, 0.5, 0.2541], ["Pt", "1a", 0, 0, 0], ["Pt", "1b", 0.5, 0.5, 0], ["Pt", "2g", 0, 0.5, 0.6202], ["Ge", "1c", 0.5, 0.5, 0.5], ["Ge", "2g", 0, 0.5, 0.8807], ["As", "1d", 0, 0, 0.5]]}}, "notes_on_the_results": {"notes": ["The formation energy is relative to bcc Ba, fcc Pt, diamond Ge and black As (not its usual form).", "No lower state came from starting with parallel or opposed spins."]}, "run_times": {"relaxation_and_ground_state": ["The learned potential PET-MAD, first guess at the structure, which DFT may not use (10 atoms): 13 s on 4 vCPUs (Intel Xeon).", "Our DFT code, r²SCAN single point, 8 runs: from 14 s (10 atoms, 144 k-points, light settings) to 60 s (20 atoms, 72 k-points, spin-polarised, light settings) on 4 vCPUs (AMD EPYC), summing to 3.8 min.", "Our DFT code, r²SCAN single point, 2 runs (20 atoms, 72 k-points, spin-polarised, light settings): 18 to 28 s each on 16 vCPUs (AMD EPYC).", "Our DFT code, r²SCAN relaxation (10 atoms, 192 k-points, 4 steps): 11 s on 16 vCPUs (AMD EPYC).", "Our DFT code, r²SCAN single point with band energies (10 atoms, 216 k-points, bands at 121 k-points): 18 s on 16 vCPUs (AMD EPYC).", "Our DFT code, r²SCAN single point with density of states (10 atoms, 147 k-points, 1,176-point k-mesh for the density of states): 18 s on 16 vCPUs (AMD EPYC).", "Our DFT code, r²SCAN+SOC single point with density of states (10 atoms, 147 k-points, 1,176-point k-mesh for the density of states): 50 s on 16 vCPUs (AMD EPYC).", "Together these used 54 vCPU-minutes."]}}